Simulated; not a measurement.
{"formula": "Hf4Ni3Rh", "space_group": "Pmm2", "property": "relaxed structure and formation energy", "method": {"name": "r²SCAN", "program": "dft", "known_error": "On alloys and other crystals with few anions or none in our tests, it missed measured formation enthalpies by 0.05 eV per atom and volumes by 1.5% on average. Its competing phases and elements may have used any of our builds. Put on one zero, their energies agreed within 0.13 meV per atom in nine of ten, but about one magnetic run in fifty ended in another state."}, "notes": ["A learned potential took the relaxation's first steps, and DFT finished it. No distortion of lower symmetry was looked for, except any that an order of spins or orbitals brings, so the crystal may be unstable against one.", "The values with spin–orbit coupling rest on a further run, with no atom moved. All the others leave it out.", "The hull is built from a list of measured and predicted phases of these elements, in the same method. Most of those were relaxed by a learned potential and then loosely by DFT, which in a few left the potential's cell as it was.", "In our tests the cohesive energies of 22 transition metals missed by 0.4 eV per atom on average, and a compound carries its elements' errors in proportion.", "The states at the Fermi level are averaged over about 0.1 eV.", "A label such as Hf1 counts that element's sites, in the structure's order.", "The formation energy is relative to hcp Hf, ferromagnetic fcc Ni and fcc Rh.", "Our list of phases has no other structure of this formula, so none was compared."], "values": {"formation_energy_eV_per_atom": -0.59, "energy_above_hull_meV_per_atom": 21, "cohesive_energy_eV_per_atom": 6.2, "band_gap_eV": 0.0, "states_at_fermi_level_per_eV_per_atom": 0.65, "unenhanced_sommerfeld_coefficient_mJ_per_K2_per_mol_of_atoms": 1.53, "density_g_per_cm3": 12.51, "volume_Å3_per_atom": 16.47, "magnetic_order": "none", "formation_energy_with_spin_orbit_eV_per_atom": -0.599, "band_gap_with_spin_orbit_eV": 0.0, "states_at_fermi_level_with_spin_orbit_per_eV_per_atom": 0.65, "dimensions_of_bonding": 3, "is_polar": true, "nearest_neighbours_Å": {"Ni–Ni": 2.62, "Hf–Ni": 2.63, "Hf–Rh": 2.68}, "neighbours": {"Hf1": "4 Rh at 2.68 Å, 3 Ni (1 at 2.73 and 2 at 2.83 Å) and 8 Hf (2 at 3.24, 4 at 3.41 and 2 at 3.51 Å)", "Hf2": "5 Ni (1 at 2.67 and 4 at 2.68 Å), 2 Rh at 2.81 Å and 6 Hf (2 at 3.24 and 4 at 3.37 Å)", "Hf3": "7 Ni (1 at 2.63, 4 at 2.68 and 2 at 2.70 Å) and 8 Hf (2 at 3.24, 4 at 3.37 and 2 at 3.40 Å)", "Hf4": "6 Ni (4 at 2.68 and 2 at 2.69 Å), 1 Rh at 2.72 Å and 8 Hf (2 at 3.24, 2 at 3.40 and 4 at 3.41 Å)", "Ni1 and Ni2": "2 Ni at 2.62 Å and 7 Hf at 2.67 to 2.73 Å", "Ni3": "7 Hf (1 at 2.63, 4 at 2.68 and 2 at 2.83 Å) and 2 Rh at 2.72 Å", "Rh": "7 Hf (4 at 2.68, 1 at 2.72 and 2 at 2.81 Å) and 2 Ni at 2.72 Å"}, "shortest_distances_of_other_pairs_Å": {"Rh–Rh": 3.24}, "lowest_mixture_of_other_formulas": [{"formula": "HfNi", "space_group": "Cmcm", "share_of_atoms": 0.75, "formation_energy_eV_per_atom": -0.5, "structure_is_from": "the Materials Project"}, {"formula": "HfRh", "space_group": "Cmcm", "share_of_atoms": 0.25, "formation_energy_eV_per_atom": -0.946, "structure_is_by_analogy": true}], "energy_above_that_mixture_meV_per_atom": 21}, "structure": {"cell": {"a": 3.244, "b": 4.129, "c": 9.837}, "sites": [["Hf", "1a", 0, 0, 0], ["Hf", "1b", 0, 0.5, 0.288], ["Hf", "1c", 0.5, 0, 0.5033], ["Hf", "1d", 0.5, 0.5, 0.7784], ["Ni", "1a", 0, 0, 0.723], ["Ni", "1b", 0, 0.5, 0.5598], ["Ni", "1c", 0.5, 0, 0.2357], ["Rh", "1d", 0.5, 0.5, 0.0549]], "relaxed_in": "r²SCAN", "before_relaxation": {"source": "a calculated one from the Alexandria database", "space_group": "Pmm2", "cell": {"a": 3.297, "b": 4.134, "c": 9.854}, "sites": [["Hf", "1a", 0, 0, 0], ["Hf", "1b", 0, 0.5, 0.2889], ["Hf", "1c", 0.5, 0, 0.5033], ["Hf", "1d", 0.5, 0.5, 0.7795], ["Ni", "1a", 0, 0, 0.7242], ["Ni", "1b", 0, 0.5, 0.5597], ["Ni", "1c", 0.5, 0, 0.2361], ["Rh", "1d", 0.5, 0.5, 0.0553]]}}, "notes_on_the_results": {"notes": ["The relaxed crystal is itself among the listed phases, one from Alexandria.", "No lower state came from starting with parallel or opposed spins."]}, "run_times": {"relaxation_and_ground_state": ["The learned potential PET-OMat, first guess at the structure, which DFT may not use (8 atoms): 14 s on 4 vCPUs (AMD EPYC).", "r²SCAN single point, 13 runs (8 atoms): from 19 s (252 k-points, light settings) to 47 s (672 k-points) on 4 vCPUs (AMD EPYC), summing to 7.9 min.", "r²SCAN relaxation (8 atoms, 294 k-points, 5 steps): 20 s on 16 vCPUs (AMD EPYC).", "r²SCAN single point with band energies (8 atoms, 324 k-points, bands at 300 k-points): 22 s on 16 vCPUs (AMD EPYC).", "r²SCAN single point with density of states (8 atoms, 189 k-points, 1,512-point k-mesh for the density of states): 17 s on 16 vCPUs (AMD EPYC).", "r²SCAN+SOC single point with density of states (8 atoms, 189 k-points, 1,512-point k-mesh for the density of states): 81 s on 16 vCPUs (Intel Xeon).", "Together these used 70 vCPU-minutes."]}}